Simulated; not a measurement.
{"fragment": "SiH2CH3", "formula": "SiCH5", "covered_by": "PF3*, 5 in the cell, or 4.0 a nm²", "face": "tetragonal MoSi₂(112)", "about": "Part of a network of reactions for the thermal atomic layer deposition of MoSi2 on itself. The slab was cut from the crystal at rev-vdW-DF2's lattice (a = 3.215, c = 7.867 Å), and is 8.3 Å thick, with its lowest 57% of atoms held and Si outermost. In rev-vdW-DF2 it had the lowest surface energy of 19 endings of 9 low-index faces that aren't polar, each in its smallest cell, at chemical potentials midway between those of the film's equilibria with its two neighbouring solids. In rev-vdW-DF2's tests of this slab with Cl, CO and an adatom, a finer k-mesh than the energies' moved an energy of adsorption by up to 0.02 eV (1.8%), a wider cell (where the site was the same) by 0.03 eV (2.3%), and more held layers by 0.09 eV (7.4%), where the percentages are of those energies' mean size. Its outer atoms shift off their symmetric places, in patterns that lie within 0.02 eV a cell of one another. The film is taken to be this form of the crystal, though it may grow in another, or be amorphous.", "method": "Plane-wave PAW DFT in our DFT code. rev-vdW-DF2 made the structures and vibrations, from starts that learned potentials proposed, and r²SCAN+rVV10, optB88-vdW and RPBE are single points on those structures. optB88-vdW is close kin to rev-vdW-DF2, so their agreement shows little. RPBE has no dispersion, so it binds large fragments too weakly, to the slab and to each other. A star marks what is adsorbed. Energies are electronic, with no zero-point energy unless they say so. PET-MAD ran with D3 dispersion. The slab is Mo24Si60, with its lowest 48 atoms held, in a cell of 1.24 nm² by 27.5 Å, with a dipole correction. Its k-mesh is 2×2 shifted for structures and 3×3 for energies, which are extrapolated from a Gaussian smearing of 0.2 eV. Each energy had a search for lower electronic states. rev-vdW-DF2's also tested for a magnet, and the other methods have spin only where it found one. In a bond or a structure the slab's atoms are marked (s) and the layer's (l), and z is from the slab's highest atom under the layer alone. Atoms count as bonded within 1.22 times the sum of their covalent radii plus 0.1 Å, and hollows of different stacking aren't told apart. Wavenumbers are with the slab held still, so by the reduced mass the stretch of a bond to one of its atoms is too low, by up to about half where that atom is much the lighter. The layer is held still too, so the stretch of a heavy atom's bond to one of its light atoms can be several times too low. The layer's copies are spectators, and whatever the equation names is added to them. Every structure has that same count, which stay whole on the slab but are arranged anew, and its energy is taken against the layer alone, as its own search arranged it, which needn't be the lowest way. What is added can squeeze the spectators into the rest of a small cell, which can cost more than on a wide face at this coverage. Only a metal atom that is added, bare or in a complex, may bond to spectators, and not if one of its ligands is their like. Any other bond to one counts as another species, and so as another step. Whether such a layer would form, or last at a process's temperature, isn't tested here.", "the_layer_alone_in_rev-vdW-DF2": {"copies_by_their_bonds": {"P to 1 Si": 3, "P to 1 Mo and 1 Si": 2}}, "known_errors": ["Against 9 binding energies of H, O and small molecules on Ru, Rh and Ir, derived from measurements, the mean absolute error was 0.33 eV (29% of the mean size) in rev-vdW-DF2, 0.49 (43%) in r²SCAN+rVV10, 0.33 (29%) in optB88-vdW and 0.29 (25%) in RPBE. In rev-vdW-DF2, all of them were too strong. RPBE's error is mostly that of NH₃ and two alkanes, which it binds too weakly or not at all. In rev-vdW-DF2, 7 differences between them of over 0.2 eV (0.61 on average) were 25% off, and 100% had the right sign. So rev-vdW-DF2 missed our pass mark (0.2 eV and 25%, with differences under 50% off and 85% right in sign). Trends between faces are barely tested. No measured case had a halogen, a precursor or a large ligand, or was on Mo or a compound.", "That check is of clean faces. Among spectators only two values were checked, water's binding among O on Ru and CO's barrier to burning among O on Rh (with 0.44 of a layer, against the measured 0.5), and the mean absolute error was 0.18 eV (20% of the mean size) in rev-vdW-DF2, 0.33 (37%) in r²SCAN+rVV10, 0.18 (21%) in optB88-vdW and 0.27 (30%) in RPBE. These are too few for a pass.", "A lower arrangement may exist. A fragment that is no step's reactant has seldom had such a start.", "Of 161 random states and tops on covered faces, a search twice as long from another seed found one lower by over 0.1 eV for 29 (18%), by 1.12 eV at most, and only a higher one for 25. It found one for 1 of the 2 that had none.", "In 14 random cases with no spin in the narrower cells, VASP's r²SCAN+rVV10 gave the saddles' heights over their two ends within 0.008 eV of this program's on average (1.0% of their mean size), and 0.04 eV at worst."], "search": "The learned potential PET-MAD relaxed 68 starts, and then 32 changes to the lowest. Some were set aside, as a spectator rose out of contact with the slab (12 starts); it broke up (5 starts); a spectator broke up (2 starts); it bonded to a spectator (1 start). Another learned potential relaxed the lowest again. DFT relaxed 5 of the proposed structures.", "reaction": "CH4(g) + SiH4(g) → SiH2CH3* + 1.5 H2(g)", "its_energy_eV": {"covered": {"rev-vdW-DF2": -0.85, "r²SCAN+rVV10": -0.86, "optB88-vdW": -1.08, "RPBE": 0.32, "range": "1.40 eV, 180% of their mean size (0.23 eV without RPBE)", "signs": "differ, but only by RPBE's"}, "clean": {"rev-vdW-DF2": -0.62, "r²SCAN+rVV10": -0.67, "optB88-vdW": -0.66, "RPBE": -0.16}}, "rise_from_the_clean_face_eV": {"rev-vdW-DF2": -0.23, "r²SCAN+rVV10": -0.19, "optB88-vdW": -0.42, "RPBE": 0.48, "range": "0.90 eV, 273% of their mean size (0.23 eV without RPBE)", "signs": "differ, but only by RPBE's"}, "in_rev-vdW-DF2": {"bonded": "Si to 1 Si", "bonded_on_the_clean_face": "Si to 1 Si", "bonds_to_the_slab_Å": {"Si5–Si(s)": [2.37]}, "own_bonds_Å": {"C1–H2": 1.1, "C1–H3": 1.1, "C1–H4": 1.1, "C1–Si5": 1.87, "Si5–H6": 1.5, "Si5–H7": 1.5}, "bader_charge_e": 0.22, "bader_charges_e": {"C1": -0.72, "H2": 0.04, "H3": 0.03, "H4": 0.03, "Si5": 2.13, "H6": -0.64, "H7": -0.65}, "work_function_eV": {"the_layer_alone": 4.44, "with_it": 5.01}, "wavenumbers_cm-1": "81 85 105 143 190 276 415 585 650 693 832 858 894 1236 1404 1411 2110 2131 2956 3032 3056", "to_the_nearest_spectators_Å": ["H3–F(l) 2.53", "H7–P(l) 2.68", "Si5–F(l) 3.34"], "structure_Å": "C1 0.00 0.00 3.35; H2 1.02 -0.39 3.41; H3 -0.65 -0.78 2.93; H4 -0.35 0.23 4.36; Si5 -0.04 1.56 2.31; H6 -1.38 2.25 2.40; H7 0.99 2.53 2.80; Si(s) 0.33 1.30 -0.02; F(l) -0.08 -2.97 1.80; P(l) 3.00 4.29 3.00; F(l) 3.02 0.40 1.71"}, "doubts": ["Some of these results are doubtful; see the notes after them."], "notes_on_the_results": {"doubts": ["SiH2CH3*, with the layer, moves an atom of the slab by about 1.27 Å, so it doesn't simply lie on the face as that was cut.", "In rev-vdW-DF2 3 of 5 starts of SiH2CH3* didn't stay as they were. The lowest of those bonded to a spectator, or changed or pushed off one, 0.15 eV above the given state."]}, "run_times": ["a search for a fragment's layers with the learned potential PET-MAD (112 atoms): 2,084 s on 16 vCPUs (AMD EPYC).", "anneals by molecular dynamics, and relaxations with a learned potential, and not DFT (104 atoms): 115 s on one shared H100.", "relaxations with a learned potential, and not DFT, 2 runs (104 to 111 atoms): 1 to 2 s each on one shared H100.", "rev-vdW-DF2 relaxation of a slab in our DFT code, 10 runs (104 to 111 atoms): 174 to 691 s each on 16 vCPUs (AMD EPYC, Intel Xeon).", "rev-vdW-DF2 single point on a slab in our DFT code, with a search for lower electronic states, 4 runs (104 to 111 atoms): 51 to 736 s each on 16 vCPUs (AMD EPYC, Intel Xeon).", "a search for a fragment's poses with the learned potential PET-MAD (91 atoms): 334 s on 16 vCPUs (AMD EPYC).", "a search for a fragment's poses among spectators with the learned potential PET-MAD (111 atoms): 602 s on 16 vCPUs (AMD EPYC).", "r²SCAN+rVV10 single point on a slab in our DFT code, with a search for lower electronic states, 2 runs (104 to 111 atoms): 233 to 345 s each on 16 vCPUs (AMD EPYC, Intel Xeon).", "optB88-vdW single point on a slab in our DFT code, with a search for lower electronic states, 2 runs (104 to 111 atoms): 58 to 148 s each on 16 vCPUs (AMD EPYC, Intel Xeon).", "RPBE single point on a slab in our DFT code, with a search for lower electronic states, 2 runs (104 to 111 atoms): 65 to 112 s each on 16 vCPUs (Intel Xeon).", "rev-vdW-DF2 force constants of an adsorbate by finite differences in our DFT code, 2 runs (111 atoms): 241 to 380 s each on 16 vCPUs (AMD EPYC)."]}